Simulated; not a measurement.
{"formula": "KGeICl2", "space_group": "P2_1/m", "property": "relaxed structure and formation energy", "method": {"name": "r²SCAN+rVV10", "program": "dft"}, "notes": ["A learned potential took the relaxation's first steps, and DFT finished it. No distortion of lower symmetry was looked for, except any that an order of spins or orbitals brings, so the crystal may be unstable against one.", "The values with spin–orbit coupling rest on a further run, with no atom moved. All the others leave it out.", "The hull is built from a list of measured and predicted phases of these elements, in the same method. Most of those were relaxed by a learned potential and then loosely by DFT, which in a few left the potential's cell as it was.", "The formation energy is relative to bcc K, diamond Ge, solid I₂ and Cl₂ molecules.", "Our list of phases has no other structure of this formula, so none was compared.", "The gap of a halide in r²SCAN+rVV10 is typically 25 to 35% too narrow, by our tests."], "structure": {"cell": {"a": 6.094, "b": 6.833, "c": 7.68, "beta": 102.69}, "sites": [["K", "2e", 0.1847, 0.25, 0.3121], ["Ge", "2e", 0.3708, 0.25, 0.8696], ["I", "2e", 0.8243, 0.25, 0.8699], ["Cl", "4f", 0.293, -0.0013, 0.6645]], "relaxed_in": "r²SCAN+rVV10", "before_relaxation": {"source": "a calculated one, made by putting other elements into a structure from the Materials Project or the Crystallography Open Database and relaxing it with the learned potential PET-OMat", "space_group": "P2_1/m", "cell": {"a": 6.251, "b": 7.075, "c": 8.519, "beta": 105.2}, "sites": [["K", "2e", 0.1616, 0.25, 0.3182], ["Ge", "2e", 0.3721, 0.25, 0.8436], ["I", "2e", 0.832, 0.25, 0.8774], ["Cl", "4f", 0.2964, 0.0036, 0.6541]]}}, "values": {"formation_energy_eV_per_atom": -1.307, "energy_above_hull_meV_per_atom": 15, "cohesive_energy_eV_per_atom": 3.12, "band_gap_eV": 2.38, "gap_is_direct": false, "least_direct_gap_eV": 2.41, "density_g_per_cm3": 3.3, "volume_Å3_per_atom": 31.2, "magnetic_order": "none", "formation_energy_with_spin_orbit_eV_per_atom": -1.302, "band_gap_with_spin_orbit_eV": 2.3, "least_direct_gap_with_spin_orbit_eV": 2.33, "dimensions_of_bonding": 3, "is_polar": false, "nearest_neighbours_Å": {"Ge–Cl": 2.31, "Ge–I": 2.76, "K–Cl": 3.15}, "neighbours": {"K": "6 Cl (2 at 3.15, 2 at 3.41 and 2 at 3.58 Å) and 3 I (1 at 3.62 and 2 at 3.69 Å)", "Ge": "2 Cl at 2.31 Å (96° apart) and 2 I at 2.76 and 3.33 Å [GeCl₂I trigonal pyramid]", "I": "2 Ge at 2.76 and 3.33 Å and 3 K (1 at 3.62 and 2 at 3.69 Å)", "Cl": "1 Ge at 2.31 Å and 3 K (1 at 3.15, 1 at 3.41 and 1 at 3.58 Å)"}, "shortest_distances_of_other_pairs_Å": {"K–Ge": 3.81}, "lowest_mixture_of_other_formulas": [{"formula": "KGeCl3", "space_group": "P2_1/m", "share_of_atoms": 0.5, "formation_energy_eV_per_atom": -1.544, "structure_is_by_analogy": true}, {"formula": "GeI2", "space_group": "R-3m", "share_of_atoms": 0.3, "formation_energy_eV_per_atom": -0.307, "structure_is_from": "the Materials Project"}, {"formula": "KCl", "space_group": "Fm-3m", "share_of_atoms": 0.2, "formation_energy_eV_per_atom": -2.288, "structure_is_from": "the Materials Project"}], "energy_above_that_mixture_meV_per_atom": 15}, "notes_on_the_results": {"notes": ["Through its 2 I and 2 Cl, Ge shares corners with 2 Ge (Ge–I–Ge 180°). That count leaves out K.", "No moments survive from a start with parallel spins.", "The band gap is indirect, from the zone-boundary point k = (0.5, 0, −0.5) to the zone-boundary point k = (0.5, 0, 0). The least direct gap lies at the zone-boundary point k = (0.5, 0, −0.5). Here k is in the reciprocal axes of the conventional cell."], "on_the_method": {"known_error": "On compounds with a large volume per atom in our tests, it missed measured formation enthalpies by 0.06 eV per atom and volumes by 1.7% on average. Its competing phases and elements may have used any of our builds. Put on one zero, their energies agreed within 0.13 meV per atom in nine of ten, but about one magnetic run in fifty ended in another state."}}, "run_times": {"relaxation_and_ground_state": ["The learned potential PET-MAD, first guess at the structure, which DFT may not use (10 atoms): 12 s on 4 vCPUs (AMD EPYC).", "r²SCAN+rVV10 single point, 3 runs (10 atoms): from 9 s (24 k-points) to 24 s (120 k-points) on 4 vCPUs (Intel Xeon), summing to 50 s.", "r²SCAN+rVV10 relaxation (10 atoms, 30 k-points, 7 steps): 9 s on 16 vCPUs (Intel Xeon).", "r²SCAN+rVV10 single point with band energies (10 atoms, 36 k-points, bands at 77 k-points): 8 s on 16 vCPUs (AMD EPYC).", "r²SCAN+rVV10 single point with band energies, 3 runs (10 atoms, 36 k-points): from 11 s (bands at 15 k-points) to 21 s (bands at 28 k-points) on 4 vCPUs (Intel Xeon), summing to 47 s.", "r²SCAN+rVV10+SOC single point with band energies (10 atoms, 24 k-points, bands at 13 k-points): 12 s on 16 vCPUs (Intel Xeon).", "Together these used 15 vCPU-minutes."]}}